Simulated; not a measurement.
{"formula": "KPdPaS3", "space_group": "Cmcm", "property": "refractive index and optical absorption", "method": {"name": "r²SCAN by independent particles, moved to HSE06's gap, without excitons, local fields, phonons or spin–orbit coupling", "program": "dft", "known_error": "In our tests on 54 crystals with direct gaps over 1.2 eV, it missed the refractive index measured below the gap by 3% on average, while Abbe numbers were about a quarter too high, and absorption near the edge was often only half the measured."}, "notes": ["If p, d or f levels of Pa form a band edge, spin–orbit coupling mixes them, which can brighten a weak or forbidden transition, though not one that parity forbids, and can shrink the spread between polarisations. r²SCAN misplaces the f levels of Pa, so the transitions from or to them are unreliable.", "The onsets share the error of HSE06's gap. In our three tests on gaps that end in an empty f level, HSE06 without spin–orbit coupling lay 0 to 1.1 eV above the measured optical gap.", "Coordinates of k are in the reciprocal axes of the conventional cell.", "The remaining notes are on the crystal's structure and ground state.", "Few compounds of Pa have been made, so a missing competing phase is likelier than usual.", "With spin–orbit coupling a gap in r²SCAN is usually too narrow, so it needn't be nearer the real one than the gap without."], "caution": "Some of these results are doubtful; see the notes after them.", "values": {"refractive_index_at_long_wavelengths": 2.73, "electronic_permittivity": 7.44, "refractive_index_at_589_nm": 3.47, "refractive_index_at_589_nm_by_polarisation": {"along a": 2.99, "along b": 2.57, "along c": 4.57}, "birefringence_at_long_wavelengths": 0.663, "birefringence_at_589_nm": 1.994, "abbe_number": null, "onset_of_direct_absorption_at_1_per_μm_eV": 1.9, "onset_above_band_gap_eV": 0.32, "onset_of_direct_absorption_at_10_per_μm_eV": 1.99, "direct_absorption_at_589_nm_per_μm": 7.2, "efficiency_of_an_ideal_solar_cell_0.5_μm_thick_by_direct_absorption_percent": 20.5}, "structure": {"cell": {"a": 4.014, "b": 13.942, "c": 10.185}, "sites": [["K", "4c", 0, 0.2563, 0.25], ["Pd", "4c", 0, 0.5377, 0.25], ["Pa", "4a", 0, 0, 0], ["S", "4c", 0, 0.9363, 0.25], ["S", "8f", 0, 0.3743, 0.5458]], "relaxed_in": "r²SCAN", "starting_structure": "a calculated one from the Alexandria database"}, "ground_state": {"method": "r²SCAN", "program": "dft", "energy_above_hull_meV_per_atom": 0, "magnetic_order": "none"}, "notes_on_the_results": {"notes": ["Every transition is moved up by 0.81 eV, which makes the least direct gap 1.71 eV, as in HSE06. The band gap in HSE06 is 1.59 eV, and without phonons nothing is absorbed between the two.", "The transition across r²SCAN's least direct gap, at the zone-boundary point k = (0, 1, 0), is forbidden or nearly so: its Kane energy 2|p|²/m is under 0.01 eV. The first transition at that point whose mean Kane energy is 1 eV or more lies 2.83 eV higher.", "Some polarisation reaches 1 per μm at 1.89 eV, and at 2.03 eV all of them do, a spread of 0.14 eV. By axis, it is first reached at 1.89 eV along a, 2.03 eV along b and 1.96 eV along c.", "Up to 9 eV, the mean ε₂, smoothed by 0.1 eV, has peaks of 9.3 at 2.4 eV, 5.2 at 4.0 eV and 6.0 at 5.1 eV.", "Light of 589 nm lies above the direct gap, so the index there is the real part of a complex one, which we haven't tested and which can change fast with the wavelength. The mean index doesn't rise from 656 nm to 486, where it is 3.44 and 2.38, so it has no Abbe number.", "Sunlight (AM1.5G) offers 25.9 mA/cm² above the band gap of 1.59 eV, of which a film 500 nm thick on a mirror, with no reflection at its front, absorbs 17.4 by direct transitions. With only the radiative loss of a perfect absorber with that gap, a film's efficiency would be 20.5%.", "Spin–orbit coupling, which is left out, narrows the least direct gap by 0.17 eV, and may move the onsets by as much. The absorption at 589 nm could then be much stronger.", "The remaining notes are on the crystal's structure and ground state.", "At its size, the gap in r²SCAN is typically 20 to 40% too narrow, by our tests, and can be under half the real one."]}, "run_times": {"this_property": ["HSE06 single point with band energies (12 atoms, 81 k-points, bands at 5 k-points): 2.4 min on 16 vCPUs (AMD EPYC).", "r²SCAN single point with independent-particle optics (12 atoms, 120 k-points, 60-point k-mesh for the optics, 145 bands, k·p interpolation between the k-points): 2.1 min on 4 vCPUs (Intel Xeon).", "r²SCAN single point with independent-particle optics (12 atoms, 120 k-points, 1 k-point for the optics, 53 empty bands): 50 s on 4 vCPUs (Intel Xeon).", "Together these used 50 vCPU-minutes."]}}